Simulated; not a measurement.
{"material": "amorphous Ti₀.₅Zr₀.₅O₁.₇₁N₀.₁₉ on 4H-SiC", "family": "amorphous insulators on GaN and silicon carbide", "design": {"channel": "4H-SiC", "host": "Zr", "guest": "Ti", "share": 0.5, "nitrogen": 0.1}, "what": "one periodic stack of amorphous Ti₀.₅Zr₀.₅O₁.₇₁N₀.₁₉ and 4H-SiC(0001), with two interfaces", "formula": "Ti17Zr17C120H24N8O68Si120", "method": "Quenched from the melt with the learned potential PET-MAD, and partly relaxed in r²SCAN with the channel's inner planes held. The barriers use this stack's line-up, HSE06 edges for the channel, and dielectric-dependent PBE0 edges for the vibrating glass. The channel is two mirrored halves, whose backs are capped with hydrogen and face each other across a gap.", "check_against_measurements": {"summary": "Barriers for holes were compared with 18 photoemission values from three groups, mostly of simple oxides on GaN. A change of insulator within one group's values was 0.63 eV off, against 1.03 eV for predicting no change, but among the metal oxides alone it was hardly better than predicting no change. Barriers for electrons failed the same check (1.6 eV off, no better than no change), and oxynitrides, the interface's own dipole and the other properties are unchecked.", "properties": {"barrier for holes": {"bar": "missed, with an error in a change of 0.63 eV, where 0.5 was allowed and predicting no change gives 1.03", "least_change_taken_as_resolved": "0.65 eV"}}, "failed": {"barrier for electrons": "an error in a change of 1.63 eV, against a bar of 0.50 and 1.60 for predicting no change"}}, "known_limit": "Against 12 measured cases on GaN and SiC, ten of this method's conduction edges were within about 0.8 eV, as often high as low. MgO's was about 3 eV too low, and that of an oxide of Al and Ti 1.5 eV too high. So a change in the barrier for electrons between insulators was no better than predicting none.", "caveats": ["By our own rule, a cell is partly crystallised if its cations' strongest Bragg peak is over half a perfect crystal's. Glassy ones have 0.15 to 0.4 of it, and some lie between.", "The hybrid's gaps of these glasses can miss those of real films by about 2 eV either way. Silica's is 9.9 eV against a measured 8.9 (Afanas'ev and Stesmans, 2000), and MgO's barriers on GaN are 2.3 eV for holes and 0.1 for electrons, against a measured 1.2 and 2.8 (Supardan and colleagues, 2019)."], "quench_ps": 13.8, "partly_crystallised": false, "strongest_bragg_peak_of_the_cations": 0.32, "barriers_ev": {"electrons": -0.394, "holes": 1.496}, "r2scan_gap_at_one_k_point_ev": 1.733, "largest_force_left_ev_angstrom": 0.643, "structure_from_learned_potential": {"lattice_angstrom": [[9.228, 5.328, 0.0], [-9.228, 5.328, 0.0], [0.0, 0.0, 43.664]], "sites_fractional": [["Si", 0.9953, 0.5, 0.6285], ["Si", 0.1673, 0.8376, 0.6294], ["Si", 0.0002, 0.0055, 0.628], ["Si", 0.1639, 0.3332, 0.6275], ["Si", 0.3285, 0.6639, 0.6277], ["Si", 0.3328, 0.1685, 0.6264], ["Si", 0.5006, 0.5012, 0.6262], ["Si", 0.6619, 0.8306, 0.627], ["Si", 0.4951, 0.9968, 0.6278], ["Si", 0.663, 0.3333, 0.628], ["Si", 0.832, 0.6673, 0.6273], ["Si", 0.828, 0.1654, 0.6284], ["C", 0.1632, 0.6684, 0.6142], ["C", 0.3313, 0.0002, 0.6133], ["C", 0.166, 0.1688, 0.6127], ["C", 0.3312, 0.4993, 0.6132], ["C", 0.4955, 0.8313, 0.6131], ["C", 0.4986, 0.3343, 0.6125], ["C", 0.6663, 0.6675, 0.6124], ["C", 0.8306, 0.9995, 0.614], ["C", 0.6622, 0.1648, 0.6134], ["C", 0.8306, 0.4995, 0.6128], ["C", 0.0008, 0.8371, 0.6146], ["C", 0.9967, 0.3329, 0.6139], ["Si", 0.1658, 0.6673, 0.5705], ["Si", 0.3329, 0.9997, 0.57], ["Si", 0.1665, 0.1672, 0.5698], ["Si", 0.3328, 0.4998, 0.5699], ["Si", 0.4991, 0.8331, 0.57], ["Si", 0.5, 0.3335, 0.5697], ["Si", 0.6667, 0.6667, 0.5697], ["Si", 0.8329, 1.0, 0.5704], ["Si", 0.6659, 0.1664, 0.5703], ["Si", 0.8329, 0.4996, 0.5701], ["Si", 0.0006, 0.8341, 0.5706], ["Si", 0.9992, 0.3333, 0.5704], ["C", 0.1667, 0.5, 0.5557], ["C", 0.3333, 0.8333, 0.5557], ["C", 0.1667, 1.0, 0.5557], ["C", 0.3333, 0.3333, 0.5557], ["C", 0.5, 0.6667, 0.5557], ["C", 0.5, 0.1667, 0.5557], ["C", 0.6667, 0.5, 0.5557], ["C", 0.8333, 0.8333, 0.5557], ["C", 0.6667, 1.0, 0.5557], ["C", 0.8333, 0.3333, 0.5557], ["C", 0.0, 0.6667, 0.5557], ["C", 0.0, 0.1667, 0.5557], ["Si", 0.1667, 0.5, 0.5123], ["Si", 0.3333, 0.8333, 0.5123], ["Si", 0.1667, 1.0, 0.5123], ["Si", 0.3333, 0.3333, 0.5123], ["Si", 0.5, 0.6667, 0.5123], ["Si", 0.5, 0.1667, 0.5123], ["Si", 0.6667, 0.5, 0.5123], ["Si", 0.8333, 0.8333, 0.5123], ["Si", 0.6667, 1.0, 0.5123], ["Si", 0.8333, 0.3333, 0.5123], ["Si", 0.0, 0.6667, 0.5123], ["Si", 0.0, 0.1667, 0.5123], ["C", 0.1667, 0.6667, 0.4978], ["C", 0.3333, 0.0, 0.4978], ["C", 0.1667, 0.1667, 0.4978], ["C", 0.3333, 0.5, 0.4978], ["C", 0.5, 0.8333, 0.4978], ["C", 0.5, 0.3333, 0.4978], ["C", 0.6667, 0.6667, 0.4978], ["C", 0.8333, 0.0, 0.4978], ["C", 0.6667, 0.1667, 0.4978], ["C", 0.8333, 0.5, 0.4978], ["C", 0.0, 0.8333, 0.4978], ["C", 0.0, 0.3333, 0.4978], ["Si", 0.1667, 0.6667, 0.4546], ["Si", 0.3333, 0.0, 0.4546], ["Si", 0.1667, 0.1667, 0.4546], ["Si", 0.3333, 0.5, 0.4546], ["Si", 0.5, 0.8333, 0.4546], ["Si", 0.5, 0.3333, 0.4546], ["Si", 0.6667, 0.6667, 0.4546], ["Si", 0.8333, 0.0, 0.4546], ["Si", 0.6667, 0.1667, 0.4546], ["Si", 0.8333, 0.5, 0.4546], ["Si", 0.0, 0.8333, 0.4546], ["Si", 0.0, 0.3333, 0.4546], ["C", 1.0, 0.5, 0.4403], ["C", 0.1667, 0.8333, 0.4403], ["C", 0.0, 0.0, 0.4403], ["C", 0.1667, 0.3333, 0.4403], ["C", 0.3333, 0.6667, 0.4403], ["C", 0.3333, 0.1667, 0.4403], ["C", 0.5, 0.5, 0.4403], ["C", 0.6667, 0.8333, 0.4403], ["C", 0.5, 1.0, 0.4403], ["C", 0.6667, 0.3333, 0.4403], ["C", 0.8333, 0.6667, 0.4403], ["C", 0.8333, 0.1667, 0.4403], ["Si", 1.0, 0.5, 0.397], ["Si", 0.1667, 0.8333, 0.397], ["Si", 0.0, 0.0, 0.397], ["Si", 0.1667, 0.3333, 0.397], ["Si", 0.3333, 0.6667, 0.397], ["Si", 0.3333, 0.1667, 0.397], ["Si", 0.5, 0.5, 0.397], ["Si", 0.6667, 0.8333, 0.397], ["Si", 0.5, 1.0, 0.397], ["Si", 0.6667, 0.3333, 0.397], ["Si", 0.8333, 0.6667, 0.397], ["Si", 0.8333, 0.1667, 0.397], ["C", 0.1667, 0.6667, 0.3825], ["C", 0.3333, 0.0, 0.3825], ["C", 0.1667, 0.1667, 0.3825], ["C", 0.3333, 0.5, 0.3825], ["C", 0.5, 0.8333, 0.3825], ["C", 0.5, 0.3333, 0.3825], ["C", 0.6667, 0.6667, 0.3825], ["C", 0.8333, 0.0, 0.3825], ["C", 0.6667, 0.1667, 0.3825], ["C", 0.8333, 0.5, 0.3825], ["C", 0.0, 0.8333, 0.3825], ["C", 0.0, 0.3333, 0.3825], ["H", 0.1667, 0.6667, 0.358], ["H", 0.3333, 0.0, 0.358], ["H", 0.1667, 0.1667, 0.358], ["H", 0.3333, 0.5, 0.358], ["H", 0.5, 0.8333, 0.358], ["H", 0.5, 0.3333, 0.358], ["H", 0.6667, 0.6667, 0.358], ["H", 0.8333, 0.0, 0.358], ["H", 0.6667, 0.1667, 0.358], ["H", 0.8333, 0.5, 0.358], ["H", 0.0, 0.8333, 0.358], ["H", 0.0, 0.3333, 0.358], ["Si", 0.9989, 0.4974, 0.0013], ["Si", 0.1661, 0.8331, 0.999], ["Si", 0.9995, 0.0002, 0.9983], ["Si", 0.1669, 0.3358, 0.0007], ["Si", 0.3335, 0.6692, 0.9975], ["Si", 0.3332, 0.1652, 0.9991], ["Si", 0.4996, 0.4959, 0.9985], ["Si", 0.6645, 0.8309, 0.0012], ["Si", 0.5015, 0.0015, 0.9992], ["Si", 0.6672, 0.3325, 0.0013], ["Si", 0.8334, 0.6665, 0.0007], ["Si", 0.8335, 0.1645, 0.0003], ["C", 0.1672, 0.6674, 0.0138], ["C", 0.3336, 0.9996, 0.0134], ["C", 0.1666, 0.1656, 0.0133], ["C", 0.3359, 0.5029, 0.013], ["C", 0.4992, 0.8339, 0.014], ["C", 0.4982, 0.3308, 0.0144], ["C", 0.6642, 0.6636, 0.0142], ["C", 0.8334, 0.9972, 0.0142], ["C", 0.6671, 0.1659, 0.0143], ["C", 0.8327, 0.4997, 0.0147], ["C", 0.001, 0.8352, 0.0138], ["C", 0.9989, 0.3314, 0.0154], ["Si", 0.1673, 0.6671, 0.0572], ["Si", 0.3334, 1.0, 0.0572], ["Si", 0.1666, 0.1661, 0.0572], ["Si", 0.3342, 0.5011, 0.057], ["Si", 0.4994, 0.8333, 0.0574], ["Si", 0.4991, 0.3328, 0.0576], ["Si", 0.6657, 0.6658, 0.0576], ["Si", 0.8338, 0.9995, 0.0576], ["Si", 0.6666, 0.1663, 0.0577], ["Si", 0.8332, 0.5, 0.0579], ["Si", 0.0005, 0.8341, 0.0573], ["Si", 0.9998, 0.333, 0.058], ["C", 0.1667, 0.5, 0.072], ["C", 0.3333, 0.8333, 0.072], ["C", 0.1667, 1.0, 0.072], ["C", 0.3333, 0.3333, 0.072], ["C", 0.5, 0.6667, 0.072], ["C", 0.5, 0.1667, 0.072], ["C", 0.6667, 0.5, 0.072], ["C", 0.8333, 0.8333, 0.072], ["C", 0.6667, 1.0, 0.072], ["C", 0.8333, 0.3333, 0.072], ["C", 0.0, 0.6667, 0.072], ["C", 0.0, 0.1667, 0.072], ["Si", 0.1667, 0.5, 0.1153], ["Si", 0.3333, 0.8333, 0.1153], ["Si", 0.1667, 1.0, 0.1153], ["Si", 0.3333, 0.3333, 0.1153], ["Si", 0.5, 0.6667, 0.1153], ["Si", 0.5, 0.1667, 0.1153], ["Si", 0.6667, 0.5, 0.1153], ["Si", 0.8333, 0.8333, 0.1153], ["Si", 0.6667, 1.0, 0.1153], ["Si", 0.8333, 0.3333, 0.1153], ["Si", 0.0, 0.6667, 0.1153], ["Si", 0.0, 0.1667, 0.1153], ["C", 0.1667, 0.6667, 0.1298], ["C", 0.3333, 0.0, 0.1298], ["C", 0.1667, 0.1667, 0.1298], ["C", 0.3333, 0.5, 0.1298], ["C", 0.5, 0.8333, 0.1298], ["C", 0.5, 0.3333, 0.1298], ["C", 0.6667, 0.6667, 0.1298], ["C", 0.8333, 0.0, 0.1298], ["C", 0.6667, 0.1667, 0.1298], ["C", 0.8333, 0.5, 0.1298], ["C", 0.0, 0.8333, 0.1298], ["C", 0.0, 0.3333, 0.1298], ["Si", 0.1667, 0.6667, 0.173], ["Si", 0.3333, 0.0, 0.173], ["Si", 0.1667, 0.1667, 0.173], ["Si", 0.3333, 0.5, 0.173], ["Si", 0.5, 0.8333, 0.173], ["Si", 0.5, 0.3333, 0.173], ["Si", 0.6667, 0.6667, 0.173], ["Si", 0.8333, 0.0, 0.173], ["Si", 0.6667, 0.1667, 0.173], ["Si", 0.8333, 0.5, 0.173], ["Si", 0.0, 0.8333, 0.173], ["Si", 0.0, 0.3333, 0.173], ["C", 1.0, 0.5, 0.1873], ["C", 0.1667, 0.8333, 0.1873], ["C", 0.0, 0.0, 0.1873], ["C", 0.1667, 0.3333, 0.1873], ["C", 0.3333, 0.6667, 0.1873], ["C", 0.3333, 0.1667, 0.1873], ["C", 0.5, 0.5, 0.1873], ["C", 0.6667, 0.8333, 0.1873], ["C", 0.5, 1.0, 0.1873], ["C", 0.6667, 0.3333, 0.1873], ["C", 0.8333, 0.6667, 0.1873], ["C", 0.8333, 0.1667, 0.1873], ["Si", 1.0, 0.5, 0.2307], ["Si", 0.1667, 0.8333, 0.2307], ["Si", 0.0, 0.0, 0.2307], ["Si", 0.1667, 0.3333, 0.2307], ["Si", 0.3333, 0.6667, 0.2307], ["Si", 0.3333, 0.1667, 0.2307], ["Si", 0.5, 0.5, 0.2307], ["Si", 0.6667, 0.8333, 0.2307], ["Si", 0.5, 1.0, 0.2307], ["Si", 0.6667, 0.3333, 0.2307], ["Si", 0.8333, 0.6667, 0.2307], ["Si", 0.8333, 0.1667, 0.2307], ["C", 0.1667, 0.6667, 0.2451], ["C", 0.3333, 0.0, 0.2451], ["C", 0.1667, 0.1667, 0.2451], ["C", 0.3333, 0.5, 0.2451], ["C", 0.5, 0.8333, 0.2451], ["C", 0.5, 0.3333, 0.2451], ["C", 0.6667, 0.6667, 0.2451], ["C", 0.8333, 0.0, 0.2451], ["C", 0.6667, 0.1667, 0.2451], ["C", 0.8333, 0.5, 0.2451], ["C", 0.0, 0.8333, 0.2451], ["C", 0.0, 0.3333, 0.2451], ["H", 0.1667, 0.6667, 0.2696], ["H", 0.3333, 0.0, 0.2696], ["H", 0.1667, 0.1667, 0.2696], ["H", 0.3333, 0.5, 0.2696], ["H", 0.5, 0.8333, 0.2696], ["H", 0.5, 0.3333, 0.2696], ["H", 0.6667, 0.6667, 0.2696], ["H", 0.8333, 0.0, 0.2696], ["H", 0.6667, 0.1667, 0.2696], ["H", 0.8333, 0.5, 0.2696], ["H", 0.0, 0.8333, 0.2696], ["H", 0.0, 0.3333, 0.2696], ["O", 0.6391, 0.3799, 0.7727], ["Zr", 0.4984, 0.187, 0.7574], ["Zr", 0.7919, 0.7849, 0.9325], ["Zr", 0.1379, 0.6065, 0.932], ["Ti", 0.2723, 0.941, 0.8023], ["Ti", 0.9615, 0.6887, 0.8836], ["O", 0.6583, 0.8261, 0.9628], ["Ti", 0.706, 0.5789, 0.7534], ["O", 0.166, 0.8393, 0.9612], ["O", 0.774, 0.4896, 0.8597], ["O", 0.6884, 0.9, 0.7699], ["Ti", 0.2305, 0.0265, 0.7006], ["O", 0.6127, 0.0852, 0.8784], ["O", 0.7522, 0.0122, 0.8365], ["O", 0.6798, 0.5784, 0.8169], ["O", 0.8125, 0.1579, 0.6657], ["O", 0.8551, 0.3156, 0.8443], ["O", 0.5896, 0.7353, 0.8448], ["N", 0.7078, 0.7361, 0.7203], ["O", 0.161, 0.337, 0.9638], ["Zr", 0.7353, 0.3867, 0.8163], ["O", 0.3405, 0.1644, 0.96], ["O", 0.4327, 0.8006, 0.889], ["N", 0.8252, 0.7724, 0.7768], ["O", 0.0408, 0.9738, 0.7207], ["N", 0.3117, 0.6527, 0.6669], ["O", 0.6217, 0.0923, 0.7377], ["O", 0.6843, 0.6201, 0.9061], ["O", 0.4633, 0.0171, 0.7848], ["O", 0.3356, 0.1729, 0.6637], ["Ti", 0.8439, 0.8909, 0.7417], ["O", 0.1684, 0.624, 0.7183], ["O", 0.7859, 0.2394, 0.7907], ["Ti", 0.2515, 0.7552, 0.8644], ["O", 0.8313, 0.6762, 0.9637], ["O", 0.9867, 0.501, 0.6659], ["Ti", 0.4598, 0.1059, 0.8659], ["O", 0.9754, 0.1504, 0.7827], ["O", 0.9038, 0.244, 0.9016], ["N", 0.3373, 0.6856, 0.9578], ["O", 0.6988, 0.8951, 0.9051], ["O", 0.3339, 0.0785, 0.8974], ["O", 0.8568, 0.76, 0.8574], ["Zr", 0.6508, 0.1592, 0.691], ["O", 0.9057, 0.5654, 0.7936], ["Zr", 0.8849, 0.2429, 0.7494], ["Zr", 0.1593, 0.1809, 0.8], ["O", 0.0158, 0.0324, 0.665], ["O", 0.8383, 0.1555, 0.9634], ["Zr", 0.7837, 0.3271, 0.8889], ["O", 0.4399, 0.7233, 0.7921], ["O", 0.1033, 0.9597, 0.8129], ["O", 0.4043, 0.4259, 0.8677], ["O", 0.4538, 0.1814, 0.7121], ["O", 0.0681, 0.3225, 0.7197], ["O", 0.4683, 0.7985, 0.7158], ["Ti", 0.8787, 0.18, 0.8219], ["O", 0.2763, 0.3939, 0.7966], ["O", 0.227, 0.5707, 0.8465], ["Zr", 0.5036, 0.8834, 0.7589], ["O", 0.5377, 0.2469, 0.8361], ["O", 0.6432, 0.8112, 0.664], ["Ti", 0.5165, 0.3239, 0.941], ["O", 0.3075, 0.1326, 0.7786], ["Zr", 0.0085, 0.2092, 0.935], ["Ti", 0.5485, 0.6864, 0.6954], ["Zr", 0.2426, 0.5587, 0.8018], ["Ti", 0.6283, 0.7198, 0.7973], ["Zr", 0.8284, 0.5101, 0.6922], ["O", 0.5078, 0.002, 0.9613], ["O", 0.1693, 0.4646, 0.9082], ["Ti", 0.6207, 0.8994, 0.869], ["O", 0.9978, 0.4937, 0.9643], ["N", 0.1663, 0.7748, 0.9008], ["Ti", 0.2963, 0.7819, 0.6946], ["O", 0.6148, 0.4592, 0.7165], ["O", 0.0603, 0.7004, 0.8469], ["O", 0.5889, 0.3133, 0.9039], ["O", 0.5043, 0.4741, 0.9608], ["O", 0.0708, 0.2257, 0.8389], ["N", 0.1944, 0.7567, 0.7833], ["N", 0.3435, 0.9322, 0.8422], ["Zr", 0.9289, 0.7475, 0.8169], ["O", 0.8337, 0.6619, 0.6642], ["O", 0.4882, 0.9883, 0.6657], ["Zr", 0.1764, 0.9796, 0.9267], ["Zr", 0.505, 0.8492, 0.9356], ["O", 0.187, 0.8575, 0.668], ["Ti", 0.4432, 0.3485, 0.6944], ["Zr", 0.2004, 0.3535, 0.8759], ["O", 0.2423, 0.2119, 0.7111], ["Zr", 0.6204, 0.5658, 0.8628], ["O", 0.8164, 0.3343, 0.718], ["O", 0.5056, 0.5038, 0.6638], ["O", 0.6572, 0.327, 0.9635], ["O", 0.1577, 0.3321, 0.6654], ["O", 0.9765, 0.8526, 0.9086], ["O", 0.1426, 0.1815, 0.905], ["Ti", 0.0428, 0.146, 0.7], ["O", 0.5482, 0.5828, 0.7682], ["O", 0.8647, 0.0703, 0.7234], ["N", 0.6558, 0.3308, 0.6673], ["O", 0.2869, 0.9223, 0.723], ["Ti", 0.0456, 0.6157, 0.76], ["O", 0.3758, 0.4967, 0.7099], ["O", 0.9008, 0.6188, 0.7338], ["Ti", 0.2057, 0.481, 0.6964], ["O", 0.9998, 0.0061, 0.9593], ["O", 0.9278, 0.5258, 0.9071], ["O", 0.062, 0.4576, 0.771]]}, "structure_after_r2scan": {"lattice_angstrom": [[9.228, 5.328, 0.0], [-9.228, 5.328, 0.0], [0.0, 0.0, 43.664]], "sites_fractional": [["Si", 0.9991, 0.5006, 0.6281], ["Si", 0.1686, 0.8369, 0.6283], ["Si", 0.0041, 0.0065, 0.6286], ["Si", 0.1662, 0.3342, 0.628], ["Si", 0.3323, 0.667, 0.6277], ["Si", 0.3351, 0.1669, 0.6263], ["Si", 0.5013, 0.502, 0.627], ["Si", 0.665, 0.8317, 0.6275], ["Si", 0.4982, 0.9981, 0.6279], ["Si", 0.6648, 0.3344, 0.628], ["Si", 0.8344, 0.6679, 0.6278], ["Si", 0.8312, 0.1664, 0.6284], ["C", 0.1656, 0.6683, 0.6139], ["C", 0.3338, 0.9997, 0.6129], ["C", 0.1688, 0.1698, 0.6132], ["C", 0.333, 0.5006, 0.6137], ["C", 0.4994, 0.8334, 0.6133], ["C", 0.5003, 0.3351, 0.6129], ["C", 0.6679, 0.6675, 0.6131], ["C", 0.8338, 0.0006, 0.6145], ["C", 0.6649, 0.1665, 0.6139], ["C", 0.8329, 0.5, 0.6133], ["C", 0.0018, 0.8372, 0.6147], ["C", 0.9991, 0.3333, 0.614], ["Si", 0.1663, 0.6672, 0.5703], ["Si", 0.3334, 0.9995, 0.5698], ["Si", 0.1669, 0.1673, 0.57], ["Si", 0.3331, 0.4998, 0.5701], ["Si", 0.4996, 0.8333, 0.5701], ["Si", 0.5002, 0.3338, 0.5698], ["Si", 0.6669, 0.6666, 0.5699], ["Si", 0.8335, 1.0, 0.5705], ["Si", 0.6662, 0.1666, 0.5703], ["Si", 0.833, 0.4996, 0.5702], ["Si", 0.0005, 0.8342, 0.5706], ["Si", 0.9996, 0.3332, 0.5704], ["C", 0.1667, 0.5, 0.5557], ["C", 0.3333, 0.8333, 0.5557], ["C", 0.1667, 1.0, 0.5557], ["C", 0.3333, 0.3333, 0.5557], ["C", 0.5, 0.6667, 0.5557], ["C", 0.5, 0.1667, 0.5557], ["C", 0.6667, 0.5, 0.5557], ["C", 0.8333, 0.8333, 0.5557], ["C", 0.6667, 1.0, 0.5557], ["C", 0.8333, 0.3333, 0.5557], ["C", 0.0, 0.6667, 0.5557], ["C", 0.0, 0.1667, 0.5557], ["Si", 0.1667, 0.5, 0.5123], ["Si", 0.3333, 0.8333, 0.5123], ["Si", 0.1667, 1.0, 0.5123], ["Si", 0.3333, 0.3333, 0.5123], ["Si", 0.5, 0.6667, 0.5123], ["Si", 0.5, 0.1667, 0.5123], ["Si", 0.6667, 0.5, 0.5123], ["Si", 0.8333, 0.8333, 0.5123], ["Si", 0.6667, 1.0, 0.5123], ["Si", 0.8333, 0.3333, 0.5123], ["Si", 0.0, 0.6667, 0.5123], ["Si", 0.0, 0.1667, 0.5123], ["C", 0.1667, 0.6667, 0.4978], ["C", 0.3333, 0.0, 0.4978], ["C", 0.1667, 0.1667, 0.4978], ["C", 0.3333, 0.5, 0.4978], ["C", 0.5, 0.8333, 0.4978], ["C", 0.5, 0.3333, 0.4978], ["C", 0.6667, 0.6667, 0.4978], ["C", 0.8333, 0.0, 0.4978], ["C", 0.6667, 0.1667, 0.4978], ["C", 0.8333, 0.5, 0.4978], ["C", 0.0, 0.8333, 0.4978], ["C", 0.0, 0.3333, 0.4978], ["Si", 0.1667, 0.6667, 0.4546], ["Si", 0.3333, 0.0, 0.4546], ["Si", 0.1667, 0.1667, 0.4546], ["Si", 0.3333, 0.5, 0.4546], ["Si", 0.5, 0.8333, 0.4546], ["Si", 0.5, 0.3333, 0.4546], ["Si", 0.6667, 0.6667, 0.4546], ["Si", 0.8333, 0.0, 0.4546], ["Si", 0.6667, 0.1667, 0.4546], ["Si", 0.8333, 0.5, 0.4546], ["Si", 0.0, 0.8333, 0.4546], ["Si", 0.0, 0.3333, 0.4546], ["C", 1.0, 0.5, 0.4403], ["C", 0.1667, 0.8333, 0.4403], ["C", 0.0, 0.0, 0.4403], ["C", 0.1667, 0.3333, 0.4403], ["C", 0.3333, 0.6667, 0.4403], ["C", 0.3333, 0.1667, 0.4403], ["C", 0.5, 0.5, 0.4403], ["C", 0.6667, 0.8333, 0.4403], ["C", 0.5, 1.0, 0.4403], ["C", 0.6667, 0.3333, 0.4403], ["C", 0.8333, 0.6667, 0.4403], ["C", 0.8333, 0.1667, 0.4403], ["Si", 1.0, 0.5, 0.397], ["Si", 0.1667, 0.8333, 0.397], ["Si", 0.0, 0.0, 0.397], ["Si", 0.1667, 0.3333, 0.397], ["Si", 0.3333, 0.6667, 0.397], ["Si", 0.3333, 0.1667, 0.397], ["Si", 0.5, 0.5, 0.397], ["Si", 0.6667, 0.8333, 0.397], ["Si", 0.5, 1.0, 0.397], ["Si", 0.6667, 0.3333, 0.397], ["Si", 0.8333, 0.6667, 0.397], ["Si", 0.8333, 0.1667, 0.397], ["C", 0.1667, 0.6667, 0.3825], ["C", 0.3333, 0.0, 0.3825], ["C", 0.1667, 0.1667, 0.3825], ["C", 0.3333, 0.5, 0.3825], ["C", 0.5, 0.8333, 0.3825], ["C", 0.5, 0.3333, 0.3825], ["C", 0.6667, 0.6667, 0.3825], ["C", 0.8333, 0.0, 0.3825], ["C", 0.6667, 0.1667, 0.3825], ["C", 0.8333, 0.5, 0.3825], ["C", 0.0, 0.8333, 0.3825], ["C", 0.0, 0.3333, 0.3825], ["H", 0.1667, 0.6667, 0.358], ["H", 0.3333, 0.0, 0.358], ["H", 0.1667, 0.1667, 0.358], ["H", 0.3333, 0.5, 0.358], ["H", 0.5, 0.8333, 0.358], ["H", 0.5, 0.3333, 0.358], ["H", 0.6667, 0.6667, 0.358], ["H", 0.8333, 0.0, 0.358], ["H", 0.6667, 0.1667, 0.358], ["H", 0.8333, 0.5, 0.358], ["H", 0.0, 0.8333, 0.358], ["H", 0.0, 0.3333, 0.358], ["Si", 0.0013, 0.4986, 0.0004], ["Si", 0.1664, 0.8334, 0.9997], ["Si", 0.9978, 0.9974, 0.9996], ["Si", 0.1602, 0.329, 0.9989], ["Si", 0.3363, 0.671, 0.9979], ["Si", 0.3319, 0.1645, 0.0003], ["Si", 0.4976, 0.4926, 0.9979], ["Si", 0.6655, 0.8304, 0.0016], ["Si", 0.5009, 0.0013, 0.0002], ["Si", 0.6645, 0.33, 0.0004], ["Si", 0.8316, 0.6635, 0.0004], ["Si", 0.8309, 0.1651, 0.0008], ["C", 0.1682, 0.6678, 0.014], ["C", 0.3332, 0.9991, 0.0142], ["C", 0.1649, 0.1643, 0.0137], ["C", 0.332, 0.4985, 0.0115], ["C", 0.501, 0.8342, 0.0145], ["C", 0.4983, 0.3305, 0.0146], ["C", 0.6629, 0.6616, 0.0139], ["C", 0.8326, 0.9977, 0.0145], ["C", 0.6657, 0.1659, 0.0148], ["C", 0.8323, 0.4974, 0.0138], ["C", 0.9989, 0.8319, 0.014], ["C", 0.9978, 0.3313, 0.015], ["Si", 0.1674, 0.6671, 0.0573], ["Si", 0.3334, 0.9997, 0.0575], ["Si", 0.1661, 0.1661, 0.0573], ["Si", 0.3331, 0.4998, 0.0564], ["Si", 0.4998, 0.8333, 0.0577], ["Si", 0.4995, 0.3329, 0.0576], ["Si", 0.6653, 0.6651, 0.0574], ["Si", 0.8335, 0.9996, 0.0577], ["Si", 0.6664, 0.1666, 0.0578], ["Si", 0.8331, 0.4993, 0.0574], ["Si", 0.9999, 0.8333, 0.0574], ["Si", 0.9997, 0.333, 0.0577], ["C", 0.1667, 0.5, 0.072], ["C", 0.3333, 0.8333, 0.072], ["C", 0.1667, 1.0, 0.072], ["C", 0.3333, 0.3333, 0.072], ["C", 0.5, 0.6667, 0.072], ["C", 0.5, 0.1667, 0.072], ["C", 0.6667, 0.5, 0.072], ["C", 0.8333, 0.8333, 0.072], ["C", 0.6667, 1.0, 0.072], ["C", 0.8333, 0.3333, 0.072], ["C", 0.0, 0.6667, 0.072], ["C", 0.0, 0.1667, 0.072], ["Si", 0.1667, 0.5, 0.1153], ["Si", 0.3333, 0.8333, 0.1153], ["Si", 0.1667, 1.0, 0.1153], ["Si", 0.3333, 0.3333, 0.1153], ["Si", 0.5, 0.6667, 0.1153], ["Si", 0.5, 0.1667, 0.1153], ["Si", 0.6667, 0.5, 0.1153], ["Si", 0.8333, 0.8333, 0.1153], ["Si", 0.6667, 1.0, 0.1153], ["Si", 0.8333, 0.3333, 0.1153], ["Si", 0.0, 0.6667, 0.1153], ["Si", 0.0, 0.1667, 0.1153], ["C", 0.1667, 0.6667, 0.1298], ["C", 0.3333, 0.0, 0.1298], ["C", 0.1667, 0.1667, 0.1298], ["C", 0.3333, 0.5, 0.1298], ["C", 0.5, 0.8333, 0.1298], ["C", 0.5, 0.3333, 0.1298], ["C", 0.6667, 0.6667, 0.1298], ["C", 0.8333, 0.0, 0.1298], ["C", 0.6667, 0.1667, 0.1298], ["C", 0.8333, 0.5, 0.1298], ["C", 0.0, 0.8333, 0.1298], ["C", 0.0, 0.3333, 0.1298], ["Si", 0.1667, 0.6667, 0.173], ["Si", 0.3333, 0.0, 0.173], ["Si", 0.1667, 0.1667, 0.173], ["Si", 0.3333, 0.5, 0.173], ["Si", 0.5, 0.8333, 0.173], ["Si", 0.5, 0.3333, 0.173], ["Si", 0.6667, 0.6667, 0.173], ["Si", 0.8333, 0.0, 0.173], ["Si", 0.6667, 0.1667, 0.173], ["Si", 0.8333, 0.5, 0.173], ["Si", 0.0, 0.8333, 0.173], ["Si", 0.0, 0.3333, 0.173], ["C", 1.0, 0.5, 0.1873], ["C", 0.1667, 0.8333, 0.1873], ["C", 0.0, 0.0, 0.1873], ["C", 0.1667, 0.3333, 0.1873], ["C", 0.3333, 0.6667, 0.1873], ["C", 0.3333, 0.1667, 0.1873], ["C", 0.5, 0.5, 0.1873], ["C", 0.6667, 0.8333, 0.1873], ["C", 0.5, 1.0, 0.1873], ["C", 0.6667, 0.3333, 0.1873], ["C", 0.8333, 0.6667, 0.1873], ["C", 0.8333, 0.1667, 0.1873], ["Si", 1.0, 0.5, 0.2307], ["Si", 0.1667, 0.8333, 0.2307], ["Si", 0.0, 0.0, 0.2307], ["Si", 0.1667, 0.3333, 0.2307], ["Si", 0.3333, 0.6667, 0.2307], ["Si", 0.3333, 0.1667, 0.2307], ["Si", 0.5, 0.5, 0.2307], ["Si", 0.6667, 0.8333, 0.2307], ["Si", 0.5, 1.0, 0.2307], ["Si", 0.6667, 0.3333, 0.2307], ["Si", 0.8333, 0.6667, 0.2307], ["Si", 0.8333, 0.1667, 0.2307], ["C", 0.1667, 0.6667, 0.2451], ["C", 0.3333, 0.0, 0.2451], ["C", 0.1667, 0.1667, 0.2451], ["C", 0.3333, 0.5, 0.2451], ["C", 0.5, 0.8333, 0.2451], ["C", 0.5, 0.3333, 0.2451], ["C", 0.6667, 0.6667, 0.2451], ["C", 0.8333, 0.0, 0.2451], ["C", 0.6667, 0.1667, 0.2451], ["C", 0.8333, 0.5, 0.2451], ["C", 0.0, 0.8333, 0.2451], ["C", 0.0, 0.3333, 0.2451], ["H", 0.1667, 0.6667, 0.2696], ["H", 0.3333, 0.0, 0.2696], ["H", 0.1667, 0.1667, 0.2696], ["H", 0.3333, 0.5, 0.2696], ["H", 0.5, 0.8333, 0.2696], ["H", 0.5, 0.3333, 0.2696], ["H", 0.6667, 0.6667, 0.2696], ["H", 0.8333, 0.0, 0.2696], ["H", 0.6667, 0.1667, 0.2696], ["H", 0.8333, 0.5, 0.2696], ["H", 0.0, 0.8333, 0.2696], ["H", 0.0, 0.3333, 0.2696], ["O", 0.6776, 0.3993, 0.7733], ["Zr", 0.5261, 0.2079, 0.7594], ["Zr", 0.8115, 0.7969, 0.9333], ["Zr", 0.161, 0.6284, 0.9325], ["Ti", 0.3004, 0.9686, 0.8054], ["Ti", 0.0037, 0.729, 0.8816], ["O", 0.6651, 0.8275, 0.963], ["Ti", 0.7238, 0.5929, 0.7516], ["O", 0.1701, 0.844, 0.962], ["O", 0.8378, 0.5365, 0.8603], ["O", 0.7121, 0.9142, 0.7725], ["Ti", 0.2091, 0.0148, 0.6985], ["O", 0.6501, 0.1626, 0.8875], ["O", 0.7718, 0.0189, 0.8433], ["O", 0.7155, 0.5927, 0.8194], ["O", 0.818, 0.1621, 0.6659], ["O", 0.8835, 0.3343, 0.846], ["O", 0.6064, 0.7217, 0.8433], ["N", 0.7123, 0.7418, 0.722], ["O", 0.134, 0.308, 0.9621], ["Zr", 0.7779, 0.4177, 0.8164], ["O", 0.3355, 0.1634, 0.9622], ["O", 0.5058, 0.8454, 0.8871], ["N", 0.8427, 0.779, 0.7764], ["O", 0.0426, 0.9655, 0.7214], ["N", 0.3251, 0.6657, 0.6672], ["O", 0.6535, 0.1085, 0.7405], ["O", 0.6746, 0.6824, 0.8997], ["O", 0.4869, 0.0349, 0.7858], ["O", 0.3454, 0.1655, 0.6636], ["Ti", 0.854, 0.8999, 0.7422], ["O", 0.1849, 0.6446, 0.7177], ["O", 0.8098, 0.2534, 0.7933], ["Ti", 0.3074, 0.8073, 0.8659], ["O", 0.8252, 0.6676, 0.9632], ["O", 0.9956, 0.5027, 0.6657], ["Ti", 0.4993, 0.1637, 0.8711], ["O", 0.996, 0.1703, 0.7853], ["O", 0.9655, 0.2989, 0.9021], ["N", 0.355, 0.701, 0.9587], ["O", 0.7814, 0.9618, 0.9102], ["O", 0.3949, 0.1519, 0.9071], ["O", 0.899, 0.8015, 0.8579], ["Zr", 0.6615, 0.1565, 0.6933], ["O", 0.9476, 0.5916, 0.7962], ["Zr", 0.9039, 0.257, 0.7506], ["Zr", 0.1834, 0.2066, 0.8024], ["O", 0.0285, 0.0349, 0.666], ["O", 0.827, 0.1571, 0.9637], ["Zr", 0.8268, 0.3721, 0.8901], ["O", 0.4654, 0.7329, 0.7914], ["O", 0.1263, 0.9815, 0.8113], ["O", 0.4034, 0.4158, 0.869], ["O", 0.4892, 0.1898, 0.7141], ["O", 0.0862, 0.3361, 0.7209], ["O", 0.4888, 0.8277, 0.7162], ["Ti", 0.896, 0.1892, 0.825], ["O", 0.2917, 0.4157, 0.7993], ["O", 0.2663, 0.6299, 0.8452], ["Zr", 0.5274, 0.8983, 0.7608], ["O", 0.5866, 0.3161, 0.8429], ["O", 0.6519, 0.8163, 0.6647], ["Ti", 0.5173, 0.3254, 0.9379], ["O", 0.3457, 0.165, 0.7836], ["Zr", 0.9741, 0.1689, 0.9341], ["Ti", 0.5515, 0.6968, 0.6966], ["Zr", 0.2639, 0.5859, 0.8026], ["Ti", 0.6477, 0.7213, 0.7985], ["Zr", 0.8474, 0.5183, 0.6929], ["O", 0.5103, 0.0056, 0.9622], ["O", 0.2294, 0.5299, 0.9045], ["Ti", 0.6804, 0.8713, 0.8726], ["O", 0.015, 0.5029, 0.9636], ["N", 0.2286, 0.8244, 0.9027], ["Ti", 0.3168, 0.8047, 0.6933], ["O", 0.6335, 0.4682, 0.7159], ["O", 0.1159, 0.7613, 0.8468], ["O", 0.6354, 0.4027, 0.9033], ["O", 0.5004, 0.4655, 0.96], ["O", 0.0846, 0.2391, 0.8414], ["N", 0.2291, 0.7821, 0.7836], ["N", 0.3856, 0.9921, 0.8455], ["Zr", 0.957, 0.7702, 0.8173], ["O", 0.8387, 0.6612, 0.6649], ["O", 0.4937, 0.9915, 0.6663], ["Zr", 0.2053, 0.0001, 0.9289], ["Zr", 0.5226, 0.8629, 0.9365], ["O", 0.1871, 0.8534, 0.6669], ["Ti", 0.4895, 0.3387, 0.6896], ["Zr", 0.2034, 0.3576, 0.8821], ["O", 0.2488, 0.2077, 0.7099], ["Zr", 0.6216, 0.5374, 0.8642], ["O", 0.8323, 0.3396, 0.717], ["O", 0.5034, 0.5006, 0.6651], ["O", 0.6481, 0.3178, 0.9624], ["O", 0.1608, 0.3361, 0.6663], ["O", 0.0031, 0.8621, 0.9112], ["O", 0.1506, 0.1819, 0.9081], ["Ti", 0.0637, 0.1689, 0.6994], ["O", 0.5662, 0.5766, 0.772], ["O", 0.8867, 0.085, 0.7247], ["N", 0.6528, 0.3333, 0.6682], ["O", 0.2872, 0.933, 0.7211], ["Ti", 0.0783, 0.6426, 0.7593], ["O", 0.3812, 0.5324, 0.7138], ["O", 0.9168, 0.6248, 0.7346], ["Ti", 0.2173, 0.4997, 0.6969], ["O", 0.9907, 0.9932, 0.9608], ["O", 0.9662, 0.575, 0.9085], ["O", 0.0843, 0.4812, 0.77]]}, "definitions": "The barrier for holes is the channel's valence edge less the insulator's, and that for electrons is the insulator's conduction edge less the channel's. By our own rule, the glass's valence edge passes over one filled level for every 20 anions, which in oxides usually puts it 0.2 to 0.7 eV under the highest, and with nitrogen can put it further. Its conduction edge passes over up to as many empty levels that are spread over fewer than ten atoms.", "run_times": ["r²SCAN and HSE06 on the channel's crystal (8 atoms): 8 s on 16 vCPUs (Intel Xeon).", "melt, quench and vibrations of the glass with PET-MAD, 6 runs (99 atoms): 1,446 to 2,014 s each on 4 vCPUs (AMD EPYC).", "r²SCAN relaxation of the glass in the DFT code, 6 runs (99 atoms): 172 to 672 s each on 16 vCPUs (AMD EPYC).", "levels of the glass in the DFT code, once with HSE06 and twice with dielectric-dependent PBE0, 6 runs (99 atoms): 223 to 360 s each on 16 vCPUs (AMD EPYC, Intel Xeon).", "melt and quench of the insulator on the channel with PET-MAD, 10 runs (278 atoms): 1,147 to 1,935 s each on 16 vCPUs (AMD EPYC, Intel Xeon).", "r²SCAN relaxation of the stack in the DFT code, 10 runs (374 atoms): 203 to 492 s each on 16 vCPUs (AMD EPYC)."]}